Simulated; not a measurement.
{"material": "In(101) on B-ended W₂B(001) (CuAl₂ structure)", "family": "metal films on borides", "design": {"metal": "In(101)", "substrate": "W2B(001):B"}, "interface": "In(101) on B-ended W₂B(001) (CuAl₂ structure)", "metal_structure": "body-centred tetragonal", "model": "A clean film on a clean face, at 0 K. It is strained to a common cell with at least six of its atoms to a layer, and never to a smaller one or a multiple of that, even where the two lattices match, so it usually meets the face at many different sites. The work of adhesion is the work to part them, or twice the metal's surface energy if that is less. The contact angle follows from it by the Young–Dupré equation.", "method": "r²SCAN+rVV10 with PAW at 450 eV, in the DFT code. The learned potential PET-MAD searched for the face's reconstruction and the film's placing, and DFT relaxed the lowest that it found, with the ceramic's lower half held and the film's outer layers rigid. There is no dipole correction. Each material's crystal and surface energy, and an insulator's band edges, were calculated once beforehand, and aren't among this design's timed runs.", "check_against_measurements": {"summary": "The work of adhesion was compared with published wetting, mostly read at second hand (Samsonov 1973, Passerone 2006 and 2007, and others). Nearly all is of liquid drops, whose works were divided by 0.78, the median ratio of the liquids' measured tensions to the calculated surface energies. On 18 pairs, changes were 1.21 J/m² off, against 1.36 for predicting none. All 18 were calculated to wet fully, though 13 were measured at over 90°, perhaps on oxidised faces. Each value is then twice the metal's surface energy, whatever the substrate. With one disputed pair, Cu on TiB₂, the method is no better than predicting no change. The height is unchecked. Those pairs are all on TiB₂, ZrB₂ and HfB₂, so the other borides are unchecked, as are films of Sb, Bi and compounds.", "properties": {"work of adhesion": {"bar": "missed, with an error in a change of 1.21 J/m² where at most 0.45 was allowed, and 55% of signs right where 80% were needed", "least_change_taken_as_resolved": "1.3 J/m²"}}}, "warnings": ["This face's ending names its highest atoms, or an ionic crystal's highest cation, which needn't make up its whole outer plane."], "caution": "Some of these results are doubtful; see the notes after them.", "work_of_adhesion_J_per_m2": 1.03, "work_to_part_J_per_m2": 1.85, "work_to_part_before_sides_relax_J_per_m2": 2.02, "work_to_part_by_PET_MAD_J_per_m2": 1.49, "given_back_as_sides_relax_J_per_m2": {"film": 0.15, "ceramic": 0.02}, "contact_angle_degrees": 0, "metal_surface_energy_J_per_m2": 0.52, "ceramic_surface_energy_mean_of_both_faces_J_per_m2": 3.58, "first_layer_above_highest_ceramic_atom_angstrom": 1.94, "first_layer_to_nearest_ceramic_atom": {"In–W": {"least_angstrom": 2.92, "mean_angstrom": 3.05, "film_atoms": 10, "film_atoms_near_the_least": 8, "near_means_within_angstrom": 0.35}, "In–B": {"least_angstrom": 2.43, "mean_angstrom": 2.65, "film_atoms": 10, "film_atoms_near_the_least": 8, "near_means_within_angstrom": 0.35}}, "in_the_top_angstrom_of_a_cell_of_the_bare_face": "2 B and 4 W", "area_angstrom2": 92.4, "film_principal_strains": [0.0095, -0.036], "angle_as_laid_between_film_shortest_in_plane_bond_and_face_shortest_repeat_degrees": 31.0, "k_mesh": [5, 2, 1], "crystals": ["W₂B is indexed in I4/mcm, with a = 5.551 Å, c = 4.748 Å, as DFT relaxed it. It started from the Crystallography Open Database's entry 1511333, which PET-MAD relaxed first."], "structure_relaxed_by_PET_MAD": {"cell_angstrom": [[5.551, 0.0, 0.0], [0.0, 16.652, 0.0], [0.0, 0.0, 29.189]], "elements": ["W", "W", "W", "W", "W", "W", "W", "W", "W", "W", "W", "W", "B", "B", "B", "B", "B", "B", "W", "W", "W", "W", "W", "W", "W", "W", "W", "W", "W", "W", "B", "B", "B", "B", "B", "B", "W", "W", "W", "W", "W", "W", "W", "W", "W", "W", "W", "W", "B", "B", "B", "B", "B", "B", "W", "W", "W", "W", "W", "W", "W", "W", "W", "W", "W", "W", "B", "B", "B", "B", "B", "B", "In", "In", "In", "In", "In", "In", "In", "In", "In", "In", "In", "In", "In", "In", "In", "In", "In", "In", "In", "In", "In", "In", "In", "In", "In", "In", "In", "In", "In", "In", "In", "In", "In", "In", "In", "In", "In", "In", "In", "In"], "positions_angstrom": [[4.522, 1.905, 5.502], [4.522, 7.456, 5.502], [4.522, 13.006, 5.502], [1.036, 3.651, 5.5], [1.036, 9.202, 5.5], [1.036, 14.753, 5.5], [1.902, 1.037, 5.5], [1.902, 6.588, 5.5], [1.902, 12.139, 5.5], [3.643, 4.522, 5.502], [3.643, 10.073, 5.502], [3.643, 15.624, 5.502], [2.777, 2.777, 6.728], [2.777, 8.328, 6.728], [2.777, 13.878, 6.728], [0.0, 0.002, 6.361], [0.0, 5.552, 6.361], [0.0, 11.103, 6.361], [1.798, 4.615, 7.799], [1.798, 10.165, 7.799], [1.798, 15.716, 7.799], [3.756, 0.938, 7.797], [3.756, 6.488, 7.797], [3.756, 12.039, 7.797], [4.614, 3.754, 7.798], [4.614, 9.304, 7.798], [4.614, 14.855, 7.798], [0.937, 1.797, 7.798], [0.937, 7.348, 7.798], [0.937, 12.899, 7.798], [0.0, 0.0, 9.002], [0.0, 5.551, 9.002], [0.0, 11.102, 9.002], [2.775, 2.775, 9.002], [2.775, 8.326, 9.002], [2.775, 13.877, 9.002], [4.601, 1.843, 10.192], [4.61, 7.395, 10.203], [4.602, 12.938, 10.207], [0.932, 3.712, 10.192], [0.954, 9.263, 10.211], [0.939, 14.81, 10.196], [1.836, 0.945, 10.192], [1.838, 6.502, 10.208], [1.847, 12.045, 10.2], [3.707, 4.614, 10.2], [3.721, 10.16, 10.213], [3.699, 15.711, 10.191], [2.76, 2.78, 11.372], [2.786, 8.327, 11.402], [2.769, 13.872, 11.388], [-0.014, -0.002, 11.356], [-0.005, 5.558, 11.376], [0.011, 11.104, 11.388], [1.818, 4.605, 12.55], [1.866, 10.176, 12.58], [1.819, 15.727, 12.555], [3.698, 0.958, 12.536], [3.704, 6.475, 12.575], [3.727, 12.049, 12.6], [4.596, 3.705, 12.556], [4.644, 9.257, 12.578], [4.597, 14.826, 12.541], [0.924, 1.819, 12.539], [0.953, 7.382, 12.603], [0.929, 12.957, 12.572], [-0.026, 0.0, 13.28], [-0.026, 5.529, 13.293], [0.03, 11.098, 13.294], [2.75, 2.774, 13.287], [2.805, 8.334, 13.297], [2.75, 13.903, 13.295], [1.234, 9.145, 15.238], [4.013, 10.294, 15.237], [1.945, 12.257, 15.167], [4.866, 13.389, 15.102], [3.644, 16.021, 15.083], [6.54, 17.024, 15.477], [3.768, 19.083, 15.491], [6.421, 20.07, 15.088], [2.09, 22.698, 15.116], [4.722, 7.178, 15.168], [7.25, 8.998, 18.221], [4.473, 10.663, 18.224], [7.228, 12.296, 18.165], [4.465, 13.938, 18.061], [7.241, 15.541, 18.159], [4.434, 17.259, 18.146], [7.198, 19.025, 18.166], [4.457, 20.734, 18.202], [7.23, 22.33, 18.095], [4.46, 7.334, 18.183], [7.924, 7.812, 20.99], [5.149, 9.477, 20.99], [7.924, 11.142, 20.99], [5.149, 12.808, 20.99], [7.924, 14.473, 20.99], [5.149, 16.138, 20.99], [7.924, 17.803, 20.99], [5.149, 19.468, 20.99], [7.924, 21.134, 20.99], [5.149, 22.799, 20.99], [3.209, 9.639, 23.689], [5.984, 11.304, 23.689], [3.209, 12.969, 23.689], [5.984, 14.634, 23.689], [3.209, 16.3, 23.689], [5.984, 17.965, 23.689], [3.209, 19.63, 23.689], [5.984, 21.296, 23.689], [3.209, 22.961, 23.689], [5.984, 7.974, 23.689]]}, "structure_relaxed_by_DFT": {"cell_angstrom": [[5.551, 0.0, 0.0], [0.0, 16.652, 0.0], [0.0, 0.0, 29.189]], "elements": ["W", "W", "W", "W", "W", "W", "W", "W", "W", "W", "W", "W", "B", "B", "B", "B", "B", "B", "W", "W", "W", "W", "W", "W", "W", "W", "W", "W", "W", "W", "B", "B", "B", "B", "B", "B", "W", "W", "W", "W", "W", "W", "W", "W", "W", "W", "W", "W", "B", "B", "B", "B", "B", "B", "W", "W", "W", "W", "W", "W", "W", "W", "W", "W", "W", "W", "B", "B", "B", "B", "B", "B", "In", "In", "In", "In", "In", "In", "In", "In", "In", "In", "In", "In", "In", "In", "In", "In", "In", "In", "In", "In", "In", "In", "In", "In", "In", "In", "In", "In", "In", "In", "In", "In", "In", "In", "In", "In", "In", "In", "In", "In"], "positions_angstrom": [[4.522, 1.905, 5.502], [4.522, 7.456, 5.502], [4.522, 13.006, 5.502], [1.036, 3.651, 5.5], [1.036, 9.202, 5.5], [1.036, 14.753, 5.5], [1.902, 1.037, 5.5], [1.902, 6.588, 5.5], [1.902, 12.139, 5.5], [3.643, 4.522, 5.502], [3.643, 10.073, 5.502], [3.643, 15.624, 5.502], [2.777, 2.777, 6.728], [2.777, 8.328, 6.728], [2.777, 13.878, 6.728], [0.0, 0.002, 6.361], [0.0, 5.552, 6.361], [0.0, 11.103, 6.361], [1.798, 4.615, 7.799], [1.798, 10.165, 7.799], [1.798, 15.716, 7.799], [3.756, 0.938, 7.797], [3.756, 6.488, 7.797], [3.756, 12.039, 7.797], [4.614, 3.754, 7.798], [4.614, 9.304, 7.798], [4.614, 14.855, 7.798], [0.937, 1.797, 7.798], [0.937, 7.348, 7.798], [0.937, 12.899, 7.798], [0.0, 0.0, 9.002], [0.0, 5.551, 9.002], [0.0, 11.102, 9.002], [2.775, 2.775, 9.002], [2.775, 8.326, 9.002], [2.775, 13.877, 9.002], [4.597, 1.832, 10.183], [4.6, 7.382, 10.195], [4.597, 12.927, 10.197], [0.943, 3.727, 10.188], [0.951, 9.277, 10.199], [0.947, 14.826, 10.191], [1.826, 0.956, 10.184], [1.823, 6.51, 10.203], [1.83, 12.053, 10.192], [3.718, 4.604, 10.195], [3.723, 10.147, 10.197], [3.713, 15.705, 10.18], [2.761, 2.782, 11.357], [2.774, 8.33, 11.379], [2.773, 13.88, 11.368], [-0.01, 0.006, 11.339], [-0.006, 5.559, 11.363], [-0.002, 11.105, 11.359], [1.818, 4.596, 12.551], [1.844, 10.165, 12.559], [1.807, 15.708, 12.553], [3.704, 0.968, 12.524], [3.716, 6.491, 12.568], [3.73, 12.062, 12.572], [4.574, 3.725, 12.558], [4.615, 9.272, 12.563], [4.592, 14.839, 12.533], [0.931, 1.825, 12.532], [0.957, 7.381, 12.578], [0.947, 12.953, 12.552], [-0.024, 0.014, 13.298], [-0.018, 5.539, 13.316], [0.022, 11.104, 13.3], [2.754, 2.766, 13.32], [2.796, 8.342, 13.313], [2.761, 13.903, 13.318], [1.432, 9.111, 15.335], [4.213, 10.367, 15.353], [1.972, 12.218, 15.182], [4.904, 13.442, 15.119], [3.574, 16.03, 15.072], [6.46, 17.027, 15.516], [3.679, 19.105, 15.578], [6.341, 20.079, 15.084], [2.117, 22.67, 15.15], [4.736, 7.26, 15.201], [7.26, 9.096, 18.309], [4.499, 10.793, 18.31], [7.23, 12.405, 18.185], [4.41, 14.078, 18.084], [7.152, 15.698, 18.248], [4.32, 17.386, 18.235], [7.088, 19.103, 18.218], [4.393, 20.811, 18.229], [7.184, 22.4, 18.154], [4.452, 7.452, 18.224], [8.034, 7.725, 20.974], [5.259, 9.39, 20.974], [8.034, 11.055, 20.974], [5.259, 12.72, 20.974], [8.034, 14.386, 20.974], [5.259, 16.051, 20.974], [8.034, 17.716, 20.974], [5.259, 19.381, 20.974], [8.034, 21.047, 20.974], [5.259, 22.712, 20.974], [3.319, 9.552, 23.673], [6.094, 11.217, 23.673], [3.319, 12.882, 23.673], [6.094, 14.547, 23.673], [3.319, 16.213, 23.673], [6.094, 17.878, 23.673], [3.319, 19.543, 23.673], [6.094, 21.208, 23.673], [3.319, 22.874, 23.673], [6.094, 7.886, 23.673]]}, "work_of_adhesion_is_capped": "The calculated work to part is larger than the metal's own work of cohesion, so the work of adhesion is the latter. The work to part is the interface's, and a margin of under about 0.1 J/m² doesn't settle which would break first.", "notes_on_the_results": {"warnings": ["The first layer's atoms have moved sideways against one another by 1.0 Å in rms, so that layer has turned or rearranged under the rest of the film, and the results are for that structure. In PET-MAD this placing takes 1.49 J/m² to part, against a median of 1.47 for all 16."]}, "run_times": ["search of a film's placings with PET-MAD (112 atoms): 71 s on 16 vCPUs (Intel Xeon).", "r²SCAN+rVV10 relaxation of a slab, 5 runs (40 to 112 atoms): 41 to 532 s each on 16 vCPUs (AMD EPYC)."]}